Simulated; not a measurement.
{"formula": "Ca2As2O7", "space_group": "P-1", "property": "electric field gradients and quadrupole couplings", "method": {"name": "r²SCAN", "program": "dft", "known_error": "In our tests on 74 crystals, 83 quadrupole couplings of various elements lay typically 10% from the measured ones, and within 25% four times in five, though small ones can be far off."}, "notes": ["The gradients are for atoms at rest. Vzz is the tensor's principal value of largest size. A coupling is the size of eQVzz/h, for the isotope's tabulated quadrupole moment Q (Stone, IAEA, INDC(NDS)-0833, 2021). A site's number counts its element's sites in the structure's order.", "The remaining notes are on the crystal's structure and ground state.", "The gap in r²SCAN is typically 20 to 30% too narrow, by our tests."], "values": {"sites": {"Ca1": {"Vzz_1e21_V_per_m2": -3.42, "asymmetry": 0.73, "isotope": "43Ca", "quadrupole_coupling_size_MHz": 3.37, "highest_NQR_line_MHz": 0.682}, "Ca2": {"Vzz_1e21_V_per_m2": -2.17, "asymmetry": 0.28, "isotope": "43Ca", "quadrupole_coupling_size_MHz": 2.14, "highest_NQR_line_MHz": 0.455}, "As1": {"Vzz_1e21_V_per_m2": 20.0, "asymmetry": 0.42, "Vzz_axis": "at 88° to its shortest bond (to O)", "isotope": "75As", "quadrupole_coupling_size_MHz": 150, "highest_NQR_line_MHz": 77.3}, "As2": {"Vzz_1e21_V_per_m2": 5.74, "asymmetry": 0.56, "Vzz_axis": "towards a neighbouring O", "isotope": "75As", "quadrupole_coupling_size_MHz": 43.2, "highest_NQR_line_MHz": 22.7}, "O1": {"Vzz_1e21_V_per_m2": 11.7, "asymmetry": 0.54, "isotope": "17O", "quadrupole_coupling_size_MHz": 7.27, "highest_NQR_line_MHz": 2.08}, "O2": {"Vzz_1e21_V_per_m2": 12.8, "asymmetry": 0.17, "isotope": "17O", "quadrupole_coupling_size_MHz": 7.9, "highest_NQR_line_MHz": 2.36}, "O3": {"Vzz_1e21_V_per_m2": 13.5, "asymmetry": 0.22, "isotope": "17O", "quadrupole_coupling_size_MHz": 8.36, "highest_NQR_line_MHz": 2.49}, "O4": {"Vzz_1e21_V_per_m2": 14.3, "asymmetry": 0.22, "isotope": "17O", "quadrupole_coupling_size_MHz": 8.85, "highest_NQR_line_MHz": 2.63}, "O5": {"Vzz_1e21_V_per_m2": 12.2, "asymmetry": 0.12, "isotope": "17O", "quadrupole_coupling_size_MHz": 7.56, "highest_NQR_line_MHz": 2.26}, "O6": {"Vzz_1e21_V_per_m2": 14.3, "asymmetry": 0.11, "isotope": "17O", "quadrupole_coupling_size_MHz": 8.85, "highest_NQR_line_MHz": 2.65}, "O7": {"Vzz_1e21_V_per_m2": 13.3, "asymmetry": 0.65, "isotope": "17O", "quadrupole_coupling_size_MHz": 8.26, "highest_NQR_line_MHz": 2.32}}}, "structure": {"cell": {"a": 6.636, "b": 6.97, "c": 6.996, "alpha": 85.73, "beta": 63.06, "gamma": 82.4}, "sites": [["Ca", "2i", 0.2352, 0.4444, 0.241], ["Ca", "2i", 0.2445, 0.8441, 0.8423], ["As", "2i", 0.2319, 0.9373, 0.3537], ["As", "2i", 0.2975, 0.3376, 0.7416], ["O", "2i", 0.05, 0.9134, 0.6272], ["O", "2i", 0.1475, 0.1819, 0.9319], ["O", "2i", 0.16, 0.4487, 0.6063], ["O", "2i", 0.2495, 0.7773, 0.1807], ["O", "2i", 0.3603, 0.5085, 0.8614], ["O", "2i", 0.3781, 0.1281, 0.2586], ["O", "2i", 0.4539, 0.7911, 0.4351]], "relaxed_in": "r²SCAN", "starting_structure": "a guess, made by putting other elements into another crystal's structure, and relaxing or resizing it with learned potentials"}, "ground_state": {"method": "r²SCAN", "program": "dft", "energy_above_hull_meV_per_atom": 0, "magnetic_order": "none"}, "notes_on_the_results": {"notes": ["By Löwdin's projections, As1's p orbital along the axis of Vzz holds 0.66 electrons, and the two across it 0.67 each on average; As2's p orbital along the axis of Vzz holds 0.67 electrons, and the two across it 0.67 each on average. These counts move charge from anions to cations, so they compare only between sites with like neighbours, and to about 0.03 electron. In our tests an imbalance of under 0.2 electron followed the gradient poorly."]}, "run_times": {"this_property": ["r²SCAN single point with electric field gradients (22 atoms, 150 k-points): 12 s on 16 vCPUs (AMD EPYC).", "r²SCAN single point (22 atoms, 150 k-points): 17 s on 16 vCPUs (AMD EPYC).", "Together these used 7.7 vCPU-minutes."]}}